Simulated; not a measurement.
{"formula": "Ni14GaAl", "space_group": "P4/mmm", "property": "magnetic ground state among collinear orders", "method": {"name": "r²SCAN", "program": "dft", "known_error": "On metals of V to Ni other than oxides and halides in our tests, it told rightly whether a magnet has a net moment or is an antiferromagnet in 82 of 96, made strong magnets' net moments 14% too large on average, and gave moments to 13 of 22 that have no magnetic order. Its competing phases and elements may have used any of our builds. Put on one zero, their energies agreed within 0.13 meV per atom in nine of ten, but about one magnetic run in fifty ended in another state."}, "notes": ["The moments are spins alone, and a site's is that within a sphere whose radius is about 0.4 of its atom's shortest bond.", "A label such as Ni1 counts that element's sites, in the structure's order.", "Moments that are too large can reverse the polarisation's sign, as they do in iron.", "In our tests r²SCAN made most magnetic metals' net moments too large, a few by over half. A weak moment can be several times too large, and even a large one may not be real."], "caution": "Some of these results are doubtful; see the notes after them.", "structure": {"cell": {"a": 4.963, "c": 7.013}, "sites": [["Ni", "1a", 0, 0, 0], ["Ni", "1c", 0.5, 0.5, 0], ["Ni", "2e", 0, 0.5, 0.5], ["Ni", "2f", 0, 0.5, 0], ["Ni", "8r", 0.2504, 0.2504, 0.2446], ["Ga", "1b", 0, 0, 0.5], ["Al", "1d", 0.5, 0.5, 0.5]], "relaxed_in": "r²SCAN", "starting_structure": "a calculated one from the Alexandria database"}, "values": {"magnetic_order": "ferromagnetic", "kind_of_order_is_decided_in_this_method": true, "net_moment_μB_per_formula_unit": 8.37, "magnetisation_T": 0.56, "site_moments_μB": {"Ni1": 0.9, "Ni2": 0.92, "Ni3": 0.44, "Ni4": 0.75, "Ni5": 0.63, "Al": -0.04}, "spin_polarisation_at_fermi_level_percent": -71, "list_of_orders": [{"order": "parallel spins", "energy_meV_per_magnetic_atom": 0}, {"order": "no moments", "energy_meV_per_magnetic_atom": 67}]}, "ground_state": {"method": "r²SCAN", "program": "dft", "energy_above_hull_meV_per_atom": 23}, "notes_on_the_results": {"notes": ["By their coarse meshes of k-points, the list's energies can be several meV off.", "The polarisation is averaged over about 0.1 eV, and is negative since it favours the minority spin.", "This is the lowest state found from 11 collinear starts. The list's distances and energies, per magnetic atom, are from rougher runs with fewer k-points, on the structure relaxed from parallel spins. With the two compared states relaxed and with the full k-points, the best other state lies 67 meV per magnetic atom higher. The atoms that count as magnetic here are 6/7 of the Ni."]}}